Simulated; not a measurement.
{"formula": "CdSe0.629S0.371", "space_group": "F-43m", "property": "random alloy", "of": {"alloy": "CdSe1-xSx", "x": 0.371}, "method": {"name": "r²SCAN+rVV10 on a special quasirandom cell of 70 atoms, at 0 K and without the entropy of mixing; the gap is HSE06's without spin–orbit coupling, self-consistent on one k-point, plus what a dense mesh adds in the end members, and with degenerate band edges averaged", "program": "The DFT code, and icet 4.0 for the arrangement", "known_error": "In our tests on 14 alloys of tetrahedral semiconductors, the gap (with spin–orbit coupling, where that was calculated) was on average 0.2 eV narrower than the measured one (mostly at low temperature); outside the nitrides the bowing was on average 0.1 eV off, and usually too small; and six alloys' interaction parameters lay on average 0.03 eV from those fitted to phase diagrams, usually above."}, "notes": ["The distances are means over each shared site's 4 nearest atoms.", "The formation energy is relative to hcp Cd, trigonal Se and orthorhombic S₈.", "Our list of phases has no other structure of this formula, so none was compared."], "structure": {"cell": {"a": 6.006}, "sites": [["Cd", "4a", 0, 0, 0], [{"Se": 0.629, "S": 0.371}, "4c", 0.25, 0.25, 0.25]], "relaxed_in": "r²SCAN+rVV10", "starting_structure": "one between the relaxed CdSe and CdS, both begun in the structure of CdSe, which is a calculated one from the Materials Project"}, "values": {"band_gap_eV": 1.71, "band_gap_with_spin_orbit_eV": 1.62, "gap_type": "direct", "valence_top_at": "Γ", "conduction_bottom_at": "Γ", "bowing_at_this_x_eV": 0.18, "end_members_gaps_in_this_structure_eV": {"CdSe": 1.52, "CdS": 2.14}, "mixing_energy_meV_per_atom": 3.4, "interaction_parameter_eV_per_shared_site": 0.029, "formation_energy_eV_per_atom": -0.744, "density_g_per_cm3": 5.33, "volume_Å3_per_atom": 27.09, "volume_above_vegards_law_percent": -0.1, "mean_nearest_neighbour_distances_Å": {"Cd–Se": 2.64, "Cd–S": 2.54}}, "ground_state": {"method": "r²SCAN+rVV10", "program": "dft", "energy_above_hull_meV_per_atom": 3}, "notes_on_the_results": {"notes": ["The gap with spin–orbit coupling is HSE06's, less the 0.09 eV that the coupling takes from r²SCAN+rVV10's gap in this cell.", "The structure is the supercell's average, in CdSe's symmetry, and the atoms lie up to 0.15 Å from its sites. A learned potential took the relaxation's first steps, and DFT finished it."]}, "run_times": {"this_property": ["r²SCAN+rVV10 single point, 6 runs (2 atoms): from 4 s (9×9×9 k-mesh) to 6 s (280 k-points) on 4 vCPUs, summing to 30 s.", "r²SCAN+rVV10 relaxation, 2 runs (2 atoms, 4 steps): 5 s (7×7×7 k-mesh) and 5 s (6×6×6 k-mesh) on 4 vCPUs.", "r²SCAN+rVV10 relaxation (70 atoms, 2×2×2 k-mesh, 3 steps): 83 s on 16 vCPUs (AMD EPYC).", "r²SCAN+rVV10 single point with band energies, 6 runs (2 atoms): from 4 s to 5 s (both of those: 6×6×6 k-mesh, bands at 45 k-points) on 4 vCPUs, summing to 25 s.", "r²SCAN+rVV10 single point with band energies (70 atoms, 1 k-point, bands at 1 k-point): 29 s on 16 vCPUs (AMD EPYC).", "The learned potential PET-MAD, first guess at the structure, which DFT may not use (2 atoms): 13 s on 4 vCPUs (AMD EPYC).", "The learned potential PET-MAD, relaxations of the shaken end members, with the choice of their supercell (70 atoms): 46 s on 4 vCPUs (AMD EPYC).", "HSE06 single point with band energies, 4 runs (2 atoms, bands at 2 k-points): from 6 s (35 k-points) to 11 s (7×7×7 k-mesh) on 16 vCPUs (AMD EPYC), summing to 34 s.", "icet and the learned potential PET-MAD, search for a special quasirandom structure, and its relaxation to start DFT from (70 atoms): 32 s on 4 vCPUs (AMD EPYC).", "r²SCAN+rVV10+SOC single point with band energies, 2 runs (2 atoms, 35 k-points, bands at 2 k-points): 6 to 7 s each on 4 vCPUs (AMD EPYC).", "r²SCAN+rVV10+SOC single point with band energies (70 atoms, 1 k-point, bands at 1 k-point): 59 s on 16 vCPUs (AMD EPYC).", "HSE06 single point with unfolded bands (70 atoms, 1 k-point, bands at 1 k-point): 7.9 min on 32 vCPUs (AMD EPYC).", "Together these used 5.3 vCPU-hours.", "Its runs, timed or not, include those on its pure end members."]}}